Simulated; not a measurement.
{"formula": "TaRuP", "space_group": "Pnma", "property": "Seebeck coefficient against doping and temperature", "of": {"carriers": "holes"}, "method": {"name": "Boltzmann equation at a constant relaxation time, on r²SCAN's bands with spin–orbit coupling", "program": "The DFT code and BoltzTraP2 26.3.1", "known_error": "In our tests on six undoped semimetals at 300 K, it had the wrong sign in four, and missed the measured coefficients by 9 to 177 μV/K. In later tests with the DFT code on ScAs and WSi₂, whose bands overlap by over 1 eV, it had the right signs, and missed their small coefficients by up to 7 μV/K. Our only test on a doped crystal whose bands overlap by over 0.1 eV in r²SCAN was Cu₃SbSe₄, which is really a semiconductor, and there it missed measured coefficients by up to 340 μV/K."}, "notes": ["BoltzTraP2 interpolated the bands from 773 k-points that symmetry leaves distinct, and misses further points near the edges by about 2 meV.", "Each mass is that of one parabolic band with as many holes and the same conductivity or Seebeck coefficient. Those are of the holes alone, and count the undoped crystal's own among them.", "The values without an axis are for grains of all orientations side by side.", "While one sign of carrier conducts, the coefficient depends on how the relaxation time changes with energy, and not on its length. The second set of values has scattering in proportion to the density of states, which in doped crystals missed measurements by more, nearly always falling short, and sometimes had the wrong sign. Among undoped semimetals it had the measured sign in CoSi, NbP, NbAs, TaAs and ScAs, but on r²SCAN's bands not in Fe₂VAl.", "Doping only moves the Fermi level in the static crystal's bands, which is crude at 10²¹ per cm³. Phonon drag and polarons are left out, and whether the crystal can be so doped or so heated isn't calculated."], "caution": "Some of these results are doubtful; see the notes after them.", "structure": {"cell": {"a": 6.301, "b": 3.71, "c": 7.162}, "sites": [["Ta", "4c", 0.0244, 0.25, 0.1718], ["Ru", "4c", 0.1451, 0.25, 0.5636], ["P", "4c", 0.2677, 0.25, 0.8753]], "relaxed_in": "r²SCAN", "starting_structure": "a calculated one from the Materials Project"}, "values": {"net_doping_per_cm3": [1e+18, 1e+19, 1e+20, 1e+21], "seebeck_coefficient_microvolt_per_K": {"300 K": [-1, -1, -1, 0], "600 K": [-3, -3, -3, -1], "900 K": [-5, -5, -5, 0]}, "seebeck_coefficient_with_scattering_by_density_of_states_microvolt_per_K": {"300 K": [-6, -7, -7, -10], "600 K": [-9, -9, -9, -13], "900 K": [-7, -8, -8, -13]}, "seebeck_coefficient_by_axis_microvolt_per_K": {"a": {"300 K": [-13, -13, -14, -16], "600 K": [-24, -24, -24, -29], "900 K": [-28, -28, -28, -32]}, "b": {"300 K": [4, 4, 4, 4], "600 K": [5, 5, 5, 9], "900 K": [2, 2, 3, 10]}, "c": {"300 K": [19, 19, 19, 17], "600 K": [25, 25, 26, 27], "900 K": [26, 26, 27, 33]}}, "conductivity_over_relaxation_time_1e18_per_ohm_m_s": {"300 K": [77, 77, 77, 77], "600 K": [77, 77, 77, 77], "900 K": [79, 79, 78, 78]}, "conductivity_over_relaxation_time_by_axis_1e18_per_ohm_m_s": {"a": {"300 K": [96, 96, 95, 84], "600 K": [95, 95, 94, 84], "900 K": [94, 94, 93, 85]}, "b": {"300 K": [91, 91, 91, 94], "600 K": [92, 92, 92, 95], "900 K": [95, 95, 95, 97]}, "c": {"300 K": [43, 43, 44, 51], "600 K": [44, 45, 45, 51], "900 K": [47, 47, 47, 51]}}, "undoped_seebeck_coefficient_microvolt_per_K": {"300 K": -1, "600 K": -3, "900 K": -5}, "undoped_seebeck_coefficient_with_scattering_by_density_of_states_microvolt_per_K": {"300 K": -6, "600 K": -9, "900 K": -7}, "undoped_seebeck_coefficient_by_axis_microvolt_per_K": {"a": {"300 K": -13, "600 K": -24, "900 K": -28}, "b": {"300 K": 4, "600 K": 5, "900 K": 2}, "c": {"300 K": 19, "600 K": 25, "900 K": 26}}, "undoped_conductivity_over_relaxation_time_1e18_per_ohm_m_s": {"300 K": 77, "600 K": 77, "900 K": 79}, "undoped_conductivity_over_relaxation_time_by_axis_1e18_per_ohm_m_s": {"a": {"300 K": 96, "600 K": 95, "900 K": 94}, "b": {"300 K": 91, "600 K": 92, "900 K": 95}, "c": {"300 K": 43, "600 K": 44, "900 K": 47}}, "undoped_carriers_of_each_sign_per_cm3": {"300 K": 9.1e+20, "600 K": 1e+21, "900 K": 1.2e+21}, "fermi_level_below_the_valence_band_top_eV": {"300 K": [0.17, 0.17, 0.18, 0.24], "600 K": [0.17, 0.17, 0.18, 0.24], "900 K": [0.17, 0.17, 0.18, 0.23]}, "conductivity_mass_in_electron_masses": {"300 K": [0.85, 0.85, 0.86, 0.96], "600 K": [0.93, 0.93, 0.94, 1.0], "900 K": [1.1, 1.1, 1.1, 1.2]}, "seebeck_mass_in_electron_masses": {"300 K": [1.6, 1.6, 1.6, 1.6], "600 K": [1.6, 1.6, 1.6, 1.5], "900 K": [1.6, 1.6, 1.6, 1.5]}, "overlap_of_these_bands_eV": 0.39}, "ground_state": {"method": "r²SCAN", "program": "dft", "energy_above_hull_meV_per_atom": 0, "magnetic_order": "none"}, "notes_on_the_results": {"notes": ["The undoped crystal's own electrons and holes change the coefficient by 10 μV/K or more up to 10²¹ per cm³ at 300 K, up to 10²¹ at 600 K and up to 10²¹ at 900 K, and the second set's often at heavier doping and lower temperature too. Those values, of which some even have their sign reversed, hang on the overlap, and on giving electrons and holes the same relaxation time. r²SCAN can close a real gap. HSE06 gives these bands no gap.", "The bands have an overlap of 0.39 eV, against an overlap of 0.46 eV without spin–orbit coupling. A narrow gap or an overlap can change much with the method, and these results with it.", "Within 0.3 eV of their top, the valence bands have maxima at a point near k = (0.15, 0.16, 0) (4 valleys) and at a point near k = (0, 0, 0.3) (2 valleys, 0.19 eV lower). Here k is in the reciprocal axes of the conventional cell. Valleys with a barrier of under 15 meV between them count as one.", "If the real crystal has a gap, even HSE06 may leave it too narrow or closed, since the structure was relaxed without one, which can move the bonds that set it.", "The undoped values hang on the overlap, and the coefficient above all on the assumption that electrons and holes have the same relaxation time.", "No doping that was calculated gives the coefficient the carriers' own sign, so they have no power factor."]}, "run_times": {"this_property": ["r²SCAN+SOC single point with band energies, 5 runs (12 atoms, 320 k-points): from 27 s (bands at 52 k-points) to 64 s (bands at 261 k-points) on 16 vCPUs (AMD EPYC), summing to 3.8 min.", "BoltzTraP2, band interpolation and Boltzmann transport (12 atoms, 14 bands, 773 irreducible k-points): 23 s on 4 vCPUs (Intel Xeon).", "BoltzTraP2, band interpolation and search for valleys (12 atoms, 14 bands, 773 irreducible k-points): 18 s on 4 vCPUs (Intel Xeon).", "Together these used 64 vCPU-minutes."]}}